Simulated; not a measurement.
{"film": "Ir", "face": "Ir(111)", "precursor": "Ir(hfac)(CO)2", "co_reactants": ["chd"], "abbreviations": {"chd": "1,3-cyclohexadiene, C6H8", "C6H6": "benzene, C6H6", "Hhfac": "hexafluoroacetylacetone (enol), C5H2O2F6", "hfac": "hexafluoroacetylacetonate, C5HO2F6"}, "about": "A calculated cycle of thermal atomic layer deposition (ALD), in growth on one face of the film itself, so it says nothing of nucleation on another material. Its values are calculated, and use a measurement only where they say so. The precursor and the process may never have been tried, and volatility wasn't calculated. * marks an adsorbed species, (g) a gas and (s) a solid. Formulas show which atoms are joined, and no multiple bonds.", "caveat": "In rev-vdW-DF2's tests of this slab with Cl, CO and an adatom, a finer k-mesh than the energies' moved an energy of adsorption by up to 0.02 eV (1.0%), a wider cell (where the site was the same) by 0.05 eV (2.3%), and more held layers by 0.06 eV (2.9%), where the percentages are of those energies' mean size.", "series": ["Thermal ALD on Ir(111) with chd, in which the metal's precursor changes", "Thermal ALD on Ir(111) from Ir(hfac)(CO)2, in which the co-reactant changes", "Thermal ALD from Ir(hfac)(CO)2 and chd, in which the film or its face changes"], "conditions": "Ir(hfac)(CO)2 at 10 Pa for 2 s, then chd at 100 Pa for 10 s, each followed by 5 s in vacuum.", "method": {"slab": "The slab was cut from the crystal at rev-vdW-DF2's lattice (a = 3.859 Å), and is 11.1 Å thick, with its lowest 67% of atoms held.", "dft": "Plane-wave PAW DFT in our DFT code. Each adsorbed fragment and each step was calculated alone on a slab about 11 to 14 Å wide. Learned potentials proposed poses and paths, and rev-vdW-DF2 gave the structures and the adsorbates' harmonic vibrations. r²SCAN+rVV10, optB88-vdW and RPBE are single points on those. optB88-vdW is close kin to rev-vdW-DF2, so their agreement shows little. RPBE has no dispersion, and can leave a molecule unbound on those structures, which acts as a false barrier to its landing, so its kinetics means little for bulky precursors.", "network": "The steps were listed by rule: the loss of each ligand, the scissions of small fragments, chosen transfers of H and of ligands, and the ways to volatile products. A step outside that list may be faster. A metal complex or silane that any of our cycles doses is taken only in the pose in which it lands, even where a step makes it on the face. Some have a form that is lower by 0.2 to about 2 eV, so such a step can be far too slow. A larger ligand breaks down only by the one or two routes that a rough search with the learned potential PET-MAD found easiest, and takes H in one order. That choice matters: for one Ru precursor, adding other cycles' carbon fragments cut the growth 7 to 600 times, and the precursor's own deposition thousands of times.", "rates": "Harmonic transition-state theory, on the adsorbates' own modes less a saddle's lowest, with those under 50 cm⁻¹ raised to that, and ideal gases with their full entropy. There's no tunnelling, and equivalent paths count once. Diffusion and a molecule's landing in its adsorbed state are assumed to have no barrier. An atom joins or leaves a solid, with no barrier, as a bare adatom. On a flat face a lone one usually lies well above the solid, so the last ligand may leave more easily at a real step or island. A metal atom can also do so with one of the face's O, as at a kink, and in a further run with one halogen. Either can give etching, which may or may not be real. Where DFT's layers of a compound film's own elements, or of Al or Zn, gather into islands, atoms also pass straight between those and the solids, which can speed etching as well as growth, though a step's values are a lone adatom's. Other atoms first have to leave theirs.", "simulation": "Our own mean-field rate equations, with 15 sites a nm² and nothing fitted to measurements, ran from the clean face for up to 100 cycles. Residues can go on building up for thousands, so even a growth that isn't marked as still changing may later fall, or stop. By-products never return, one with a metal, Si or B but no C or H leaves no faster than its vapour pressure in that functional allows (where it isn't also a reactant, and the calculated solids and 100 Pa of O2 can make it up; RPBE's is often many powers of ten above the others', and can give false etching), and the face keeps its structure. In a cycle, residues stay on top and block the face, and a solid that their chemical potentials favour is only noted. The precursor was also run by itself, on the steps that all its cycles on this face share, and once more with its metal's carbides, nitrides, oxides and phosphides free to grow and one atomic layer of the film within reach. Any carbon of its own can also become graphite, with no barrier, in a third such run, and in no other. In those three its own O, and its N except on a nitride, are crowded as its other fragments are. No other solid has a surface of its own, so the model can miss the growth of an oxide that ends a real window. The cycles ended sooner only where they repeated exactly, or were very slow to integrate. Any others are marked as still changing if their deposit varied by over 5% plus 0.005 atoms a nm² in the last 30, unless they swing. A swing's mean can depend on the time steps. Bare foreign adatoms that are under 1e-20 a site name no solid, unless the face also holds islands of them, or bare carbon chains.", "crowding": "A fragment's binding weakens as in DFT's layers of it, or of one with the same two or more atoms other than H, and steeply beyond the densest, which a small cell can make too sharp for a large ligand. Any other, and NH3, is raised by the layer's spreading pressure times its van der Waals footprint, and if it's volatile by at most its binding. Any attraction in DFT's layers is left out, unless single atoms gather into islands. A gas with a calculated vapour pressure counts as volatile above 1e-4 Pa, a sharp switch that can itself start or stop the growth. Only this cycle's own layers lend their curves, so another cycle on this face may crowd the same fragment differently. A molecule that may lie on top of the layer takes almost no room, so one that evaporates slowly can pile up past a layer. A metal complex's saddle is raised as its reactants are, and any other by the mean of its two sides. There are no hydrogen bonds between unlike species, so NH3 and H2O are hindered too much. In 5678 of our rev-vdW-DF2 calculations of a fragment or a saddle in a layer of another, made after this rule was chosen, the mean rise was 0.52 eV, and 0.80 eV by this rule, whose mean error was 0.50 eV (77% of the rises' mean size). 40% of those layers were of O, CO, Cl or F, and 75% on pure metals. A full layer can jam, since a step's products need their whole size in it, which can give a false lack of growth. Growth can be very sensitive to those sizes: making one residue 7% smaller cut one cycle's a hundredfold, and giving fragments that differ only in H their own sizes, in place of one, moved some onsets by over 200 K, in several functionals alike. The model also assumes that H crowds only H, that bare metal atoms crowd only each other, that a co-reactant's own O, N, halogen, Si, B, Al or Zn species crowd only each other (but for O beside a halide or oxide precursor), and that all the rest crowd each other. In DFT's layers those groups do crowd each other. The assumption stands in for a real layer's defects and for reactions on top of it, so the groups' amounts can add up to more than a real face holds. One further run has a single group. Where a layer was calculated in two cells, and its lone fragment binds more strongly in the wider one than in the narrower, that gain is left out, as is any smaller repulsion."}, "checks_against_measurements": ["This model missed our pass mark against published processes (70% of each outcome right, and temperatures within 50 K, better than guessing their median and 75% in order). So did an earlier version, whose cases guided its changes. It ran at its own doses, on flat faces, and is fitted to no case, but wasn't built blind to any. Growth counted, self-limited or not, at any temperature that the paper tried, unless one foreign solid stayed favoured. The figures are rev-vdW-DF2's. Its new cases are too few for a pass. Of 6 processes that grew the metal, it grew it in 3, but all of those are just old cases with one more dose. In 6 that grew an oxide or a nitride, it grew no metal, but nothing else either. For 7 precursors, its temperatures of decomposition were a mean 219 K from the published ones (42% of the absolute temperature; +162 K with its sign), or 120 K (23%; +40 K) if their carbon can become graphite, against 85 K for guessing their median. Many of the published ones are only upper bounds, and one is disputed. On the old cases, which are no test of the changes, it grew the metal in 19 of the 24 that did (RPBE in 4, and rev-vdW-DF2 in 2 if every adsorbate crowds every other), and wrongly in 3 of the 11 that didn't. It was off by 78 K (16%; +58 K) in 18 lowest reported temperatures of growth, against 47 K for guessing, and by 267 K (50%; +255 K) in 8 of decomposition, or 126 K (24%; +37 K) with graphite, against 86 K. Temperatures outside 50 to 650 °C count as those ends, and without graphite 9 of the 15 precursors didn't decompose below 650 °C. Most of the processes that grew the metal burn the ligands of Ru, Rh or Ir, and none confirms the model's growth from a chloride, or of a silicide or an aluminide.", "Against the tabulated enthalpies of 26 whole reactions of 12 precursors (halides, carbonyls and RuO₄), for each molecule of precursor, the mean absolute error was 1.57 eV (47% of the mean size) in rev-vdW-DF2, 1.59 (47%) in r²SCAN+rVV10, 1.94 (57%) in optB88-vdW and 1.76 (52%) in RPBE. Every one was too far uphill in every method, so the methods' spread doesn't show this error. VASP repeated three of them in all but RPBE, and was a further 0.05 to 0.36 eV uphill (2% to 13% of the error). In rev-vdW-DF2, 93 differences between them of over 0.3 eV (5.1 on average) were 15% off, and 95% had the right sign. So rev-vdW-DF2 missed our pass mark (0.5 eV and 15%). For 3 that burn two precursors' ligands, the mean absolute error was 5.53 eV (8.9% of the mean size) in rev-vdW-DF2, 4.46 (7.1%) in r²SCAN+rVV10, 5.67 (9.1%) in optB88-vdW and 4.88 (7.8%) in RPBE. So rev-vdW-DF2 missed our pass mark (the same).", "Against 15 barriers of small molecules on Ru, Rh, Ir and NiAl, derived from measurements (three are those of functionals that match molecular beams, one of them RPBE), the mean absolute error was 0.41 eV (46% of the mean size) in rev-vdW-DF2, 0.50 (55%) in r²SCAN+rVV10, 0.35 (39%) in optB88-vdW and 0.16 (18%) in RPBE. On average rev-vdW-DF2 put the 7 from the gas 0.56 eV (77%) too low, the 5 splittings on the surface 0.29 eV (31%) too low and the 3 recombinations 0.28 eV (22%) too high. In rev-vdW-DF2, 29 differences between them of over 0.2 eV (0.87 on average) were 58% off, and 86% had the right sign. So rev-vdW-DF2 missed our pass mark (0.2 eV and 25%, with differences under 50% off and 85% right in sign). RPBE met it. Trends between faces are barely tested. No measured case had a halogen, a precursor or a large ligand, or was on Mo or a silicide.", "Against 9 binding energies of H, O and small molecules on Ru, Rh and Ir, derived from measurements, the mean absolute error was 0.33 eV (29% of the mean size) in rev-vdW-DF2, 0.49 (43%) in r²SCAN+rVV10, 0.33 (29%) in optB88-vdW and 0.29 (25%) in RPBE. In rev-vdW-DF2, all of them were too strong. RPBE's error is mostly that of NH₃ and two alkanes, which it binds too weakly or not at all. In rev-vdW-DF2, 7 differences between them of over 0.2 eV (0.61 on average) were 25% off, and 100% had the right sign. So rev-vdW-DF2 missed our pass mark (0.2 eV and 25%, with differences under 50% off and 85% right in sign). Trends between faces are barely tested. No measured case had a halogen, a precursor or a large ligand, or was on Mo or a compound."], "this_network": {"fragments": 85, "steps": {"with a saddle": 110, "with an estimated top": 3, "dropped, since a fragment of theirs falls apart by itself": 1}, "layers": 12}, "how_steps_are_given": "Each functional's list is the reaction energy and the barrier (electronic, in eV), and log10 of the rate constant per second at 200, 300 and 400 °C. All are for the bare face, and count from reactants that lie apart, so crowding changes them. A rate is the constant times each reactant's coverage, and a landing's is for one site at its dose's pressure. The bonds and the prefactor are rev-vdW-DF2's, and the prefactor goes with the electronic barrier at 300 °C. The lists of fastest steps rank only scissions, chosen transfers and desorption, and not additions or most other reverse steps, which may be faster.", "cycle": {"simulation": "rev-vdW-DF2's at 400 °C", "outcome": "no growth of Ir, with solid C favoured", "route": "A closed route for one unit of film, which doesn't run at any useful rate. It's pieced together from the commonest steps in any of that simulation's cycles, with a preference for taking up a co-reactant and for ordinary by-products.", "net": {"reaction": "Ir(hfac)(CO)2(g) + chd(g) → Ir(s) + 7/6 C6H6(g) + 2 CF3CHO(g) + 2 CO(g)", "electronic energy, and free energy at 200, 300 and 400 °C with each gas at 1 bar, in eV": {"rev-vdW-DF2": [1.81, -0.92, -1.43, -1.94], "r²SCAN+rVV10": [2.05, -0.68, -1.19, -1.7], "optB88-vdW": [1.83, -0.9, -1.41, -1.92], "RPBE": [1.4, -1.33, -1.84, -2.35]}, "agreement": "The functionals agree on the sign at 300 °C, where they differ by up to 0.65 eV, or 44% of its mean size.", "by_other_methods": {"about": "Enthalpy at 298 K, partly from measurement. The gases and the solid's free atoms are in each method, in Gaussians, with rev-vdW-DF2's vibrations. The atoms condense by their elements' measured enthalpies of sublimation (CRC Handbook, 2000), and a compound forms from its elements in rev-vdW-DF2. It has no spin–orbit coupling, whose lowering of a heavy atom would put deposition further downhill. No rate or simulation uses it. Against the tabulated enthalpies of 12 reductions of gaseous halides and oxides by H₂, the mean absolute error was 0.46 eV (20% of the mean size) in ωB97M-V, 0.55 (23%) in ωB97M(2) and 0.35 (15%) in CCSD(T). So ωB97M-V missed our pass mark (0.5 eV and 15%). On the 26 reactions by which the slabs' methods were checked, the mean absolute error was 0.72 eV (21% of the mean size) in ωB97M-V, 0.85 (25%) in ωB97M(2) and 0.32 (9.4%) in CCSD(T). On the 3 that burn ligands, the mean absolute error was 1.68 eV (2.7% of the mean size) in ωB97M-V, 1.68 (2.7%) in ωB97M(2) and 0.32 (2.1%) in CCSD(T) (on the 1 that gave a value). No scored case had Rh or Ir.", "enthalpy_at_25_°C_eV": {"CCSD(T)": 1.23, "ωB97M-V": 0.94, "ωB97M(2)": 1.67}}}, "doses": [{"dose": "Ir(hfac)(CO)2", "sum": "Ir(hfac)(CO)2(g) + 1/2 CCHCHCHC* → Ir(s) + 1/2 CF3C(O)CC(CF3)O* + CF3CHO(g) + 1/2 CCHCHCHCC* + 2 CO(g)", "steps": [{"step": "Ir(hfac)(CO)2(g) → Ir(hfac)(CO)2*", "rev-vdW-DF2": [-2.85, 0.0, 3.6, 3.5, 3.5], "r²SCAN+rVV10": [-3.62, 0.0, 3.6, 3.5, 3.5], "optB88-vdW": [-2.84, 0.0, 3.6, 3.5, 3.5], "RPBE": [-0.07, 0.0, -2.3, -2.4, -2.4]}, {"step": "Ir(hfac)(CO)2* → Ir(hfac)(CO)* + CO*", "rev-vdW-DF2": [-0.17, 0.32, 9.6, 10.3, 10.7], "r²SCAN+rVV10": [-0.23, 0.28, 10.1, 10.6, 11.0], "optB88-vdW": [-0.2, 0.3, 9.8, 10.4, 10.8], "RPBE": [-0.38, 0.22, 10.6, 11.1, 11.4], "bonds_at_the_saddle": "Ir–C 2.92 Å", "log10_prefactor": 13.1}, {"step": "Ir(hfac)(CO)* → Ir(hfac)* + CO*", "rev-vdW-DF2": [-0.08, 0.44, 8.3, 9.2, 9.9], "r²SCAN+rVV10": [0.15, 0.65, 6.2, 7.4, 8.3], "optB88-vdW": [-0.07, 0.43, 8.5, 9.4, 10.0], "RPBE": [-1.31, 0.0, 13.0, 13.1, 13.1], "bonds_at_the_saddle": "Ir–C 2.72 Å", "log10_prefactor": 13.1}, {"step": "Ir(hfac)* → Ir(CF3C(O)CC(CF3)O)* + H*", "rev-vdW-DF2": [0.0, 1.24, 1.0, 2.9, 4.4], "r²SCAN+rVV10": [-0.38, 1.02, 3.4, 5.0, 6.1], "optB88-vdW": [0.13, 1.4, -0.7, 1.6, 3.2], "RPBE": [1.36, 2.58, -13.3, -8.8, -5.6], "bonds_at_the_saddle": "C–H 1.50 Å", "log10_prefactor": 13.9}, {"step": "Ir(CF3C(O)CC(CF3)O)* → Ir* + CF3C(O)CC(CF3)O*", "rev-vdW-DF2": [0.37, 1.01, 2.5, 4.5, 5.8], "r²SCAN+rVV10": [0.48, 1.1, 1.5, 3.6, 5.1], "optB88-vdW": [0.31, 0.95, 3.2, 5.0, 6.3], "RPBE": [0.12, 0.87, 4.0, 5.7, 6.8], "bonds_at_the_saddle": "Ir–O 2.61 Å", "log10_prefactor": 13.4}, {"step": "CF3C(O)CC(CF3)O* → CC(CF3)O* + CF3CO*", "times": "1/2", "rev-vdW-DF2": [-0.19, 0.61, 6.9, 7.9, 8.6], "r²SCAN+rVV10": [-0.28, 0.56, 7.4, 8.3, 9.0], "optB88-vdW": [-0.11, 0.7, 5.9, 7.1, 7.9], "RPBE": [-0.24, 0.77, 5.0, 6.4, 7.3], "bonds_at_the_saddle": "C–C 1.98 Å", "log10_prefactor": 13.2}, {"step": "CC(CF3)O* → CF3CO* + C*", "times": "1/2", "rev-vdW-DF2": [-0.12, 0.64, 6.4, 7.6, 8.4], "r²SCAN+rVV10": [-0.22, 0.62, 6.6, 7.8, 8.6], "optB88-vdW": [-0.13, 0.65, 6.3, 7.5, 8.4], "RPBE": [-0.18, 0.63, 6.5, 7.7, 8.5], "bonds_at_the_saddle": "C–C 2.04 Å", "log10_prefactor": 13.3}, {"step": "CF3CO* + H* → CF3CHO*", "rev-vdW-DF2": [0.53, 0.71, 3.9, 5.3, 6.2], "r²SCAN+rVV10": [0.58, 0.8, 3.0, 4.5, 5.6], "optB88-vdW": [0.51, 0.72, 3.8, 5.2, 6.2], "RPBE": [0.7, 0.79, 3.2, 4.6, 5.7], "bonds_at_the_saddle": "C–H 1.20 Å", "log10_prefactor": 11.6}, {"step": "CF3CHO* → CF3CHO(g)", "rev-vdW-DF2": [1.14, 1.14, 7.0, 9.0, 10.3], "r²SCAN+rVV10": [1.5, 1.5, 3.2, 5.8, 7.6], "optB88-vdW": [1.15, 1.15, 6.9, 8.9, 10.2], "RPBE": [0.02, 0.02, 13.0, 13.1, 13.1], "log10_prefactor": 19.0}, {"step": "CCHCHCHC* + C* → CCHCHCHCC*", "times": "1/2", "rev-vdW-DF2": [0.56, 1.46, -2.6, 0.1, 2.0], "r²SCAN+rVV10": [0.75, 1.67, -4.9, -1.8, 0.4], "optB88-vdW": [0.4, 1.4, -1.9, 0.6, 2.5], "RPBE": [0.23, 1.27, -0.5, 1.8, 3.5], "bonds_at_the_saddle": "C–C 1.92 Å", "log10_prefactor": 12.9}, {"step": "CO* → CO(g)", "times": "2", "rev-vdW-DF2": [2.18, 2.18, -6.5, -2.7, 0.0], "r²SCAN+rVV10": [2.43, 2.43, -9.2, -4.8, -1.8], "optB88-vdW": [2.13, 2.13, -6.0, -2.3, 0.4], "RPBE": [1.8, 1.8, -2.5, 0.7, 2.9], "log10_prefactor": 16.5}, {"step": "Ir* → Ir(s)", "reaction_energy_eV": {"rev-vdW-DF2": -1.83, "r²SCAN+rVV10": -1.93, "optB88-vdW": -1.73, "RPBE": -1.72}}]}, {"dose": "chd", "sum": "1/2 CF3C(O)CC(CF3)O* + chd(g) + 1/2 CCHCHCHCC* → 7/6 C6H6(g) + CF3CHO(g) + 1/2 CCHCHCHC*", "steps": [{"step": "CF3C(O)CC(CF3)O* → CC(CF3)O* + CF3CO*", "times": "1/2", "values": "as above"}, {"step": "chd(g) → chd*", "rev-vdW-DF2": [-2.53, 0.0, 5.0, 4.9, 4.9], "r²SCAN+rVV10": [-2.96, 0.0, 5.0, 4.9, 4.9], "optB88-vdW": [-2.38, 0.0, 5.0, 4.9, 4.9], "RPBE": [-0.81, 0.0, 5.0, 4.9, 4.9]}, {"step": "chd* → cyclo[CH2CHCHCHCHCH]* + H*", "rev-vdW-DF2": [-0.48, 0.44, 9.2, 9.8, 10.3], "r²SCAN+rVV10": [-0.6, 0.4, 9.6, 10.2, 10.6], "optB88-vdW": [-0.42, 0.53, 8.2, 9.0, 9.6], "RPBE": [-0.35, 0.56, 7.9, 8.8, 9.4], "bonds_at_the_saddle": "C–H 1.48 Å", "log10_prefactor": 13.7}, {"step": "cyclo[CH2CHCHCHCHCH]* → C6H6* + H*", "rev-vdW-DF2": [-0.47, 0.44, 9.3, 9.9, 10.4], "r²SCAN+rVV10": [-0.54, 0.41, 9.6, 10.2, 10.6], "optB88-vdW": [-0.41, 0.54, 8.2, 9.0, 9.6], "RPBE": [-0.35, 0.55, 8.1, 9.0, 9.6], "bonds_at_the_saddle": "C–H 1.50 Å", "log10_prefactor": 13.8}, {"step": "CC(CF3)O* → CF3CO* + C*", "times": "1/2", "values": "as above"}, {"step": "CCHCHCHCC* → CCHCHCHC* + C*", "times": "1/3", "rev-vdW-DF2": [-0.56, 0.9, 4.0, 5.6, 6.7], "r²SCAN+rVV10": [-0.75, 0.92, 3.8, 5.4, 6.6], "optB88-vdW": [-0.4, 1.0, 3.0, 4.8, 6.0], "RPBE": [-0.23, 1.04, 2.5, 4.4, 5.7], "bonds_at_the_saddle": "C–C 1.92 Å", "log10_prefactor": 13.5}, {"step": "C6H6* → C6H6(g)", "times": "7/6", "rev-vdW-DF2": [2.29, 2.29, -6.0, -1.8, 1.1], "r²SCAN+rVV10": [2.73, 2.73, -10.8, -5.8, -2.3], "optB88-vdW": [2.04, 2.04, -3.4, 0.3, 2.9], "RPBE": [0.5, 0.5, 13.0, 13.1, 13.1], "log10_prefactor": 18.3}, {"step": "CF3CO* + H* → CF3CHO*", "values": "as above"}, {"step": "CF3CHO* → CF3CHO(g)", "values": "as above"}, {"step": "CCHCHCHCC* + H* → CCHCHCHCHC*", "times": "1/6", "rev-vdW-DF2": [-0.47, 1.11, 1.5, 3.5, 4.9], "r²SCAN+rVV10": [-0.55, 1.19, 0.6, 2.8, 4.3], "optB88-vdW": [-0.34, 1.16, 0.9, 3.0, 4.5], "RPBE": [-0.12, 1.16, 0.9, 3.0, 4.5], "bonds_at_the_saddle": "C–H 1.41 Å", "log10_prefactor": 13.2}, {"step": "CCHCHCHCHC* → cyclo[CCCHCHCHCH]*", "times": "1/6", "rev-vdW-DF2": [0.6, 1.6, -2.3, 0.7, 2.8], "r²SCAN+rVV10": [0.85, 1.89, -5.4, -1.9, 0.7], "optB88-vdW": [0.36, 1.44, -0.6, 2.1, 4.1], "RPBE": [0.09, 1.12, 2.7, 4.9, 6.4], "bonds_at_the_saddle": "C–C 1.85 Å", "log10_prefactor": 14.8}, {"step": "cyclo[CCCHCHCHCH]* + H* → cyclo[CCHCHCHCHCH]*", "times": "1/6", "rev-vdW-DF2": [-0.26, 0.75, 4.1, 5.6, 6.6], "r²SCAN+rVV10": [-0.37, 0.8, 3.6, 5.1, 6.2], "optB88-vdW": [-0.09, 0.75, 4.1, 5.6, 6.6], "RPBE": [0.25, 0.76, 4.0, 5.5, 6.5], "bonds_at_the_saddle": "C–H 1.23 Å", "log10_prefactor": 12.2}, {"step": "cyclo[CCHCHCHCHCH]* + H* → C6H6*", "times": "1/6", "rev-vdW-DF2": [-0.56, 0.64, 6.4, 7.6, 8.4], "r²SCAN+rVV10": [-0.47, 0.69, 5.9, 7.1, 8.0], "optB88-vdW": [-0.62, 0.67, 6.1, 7.3, 8.2], "RPBE": [-0.6, 0.66, 6.2, 7.4, 8.2], "bonds_at_the_saddle": "C–H 1.58 Å", "log10_prefactor": 13.2}, {"step": "C* + H* → CH*", "times": "2/3", "rev-vdW-DF2": [-0.47, 0.63, 6.5, 7.6, 8.4], "r²SCAN+rVV10": [-0.37, 0.68, 6.0, 7.2, 8.1], "optB88-vdW": [-0.5, 0.66, 6.2, 7.3, 8.2], "RPBE": [-0.54, 0.62, 6.6, 7.7, 8.5], "bonds_at_the_saddle": "C–H 1.53 Å", "log10_prefactor": 13.2}, {"step": "2 CH* → C2H2*", "times": "1/6", "rev-vdW-DF2": [0.63, 1.26, -0.6, 1.8, 3.5], "r²SCAN+rVV10": [0.71, 1.31, -1.2, 1.3, 3.0], "optB88-vdW": [0.56, 1.23, -0.3, 2.0, 3.6], "RPBE": [0.58, 1.23, -0.3, 2.0, 3.6], "bonds_at_the_saddle": "C–C 2.33 Å", "log10_prefactor": 12.9}, {"step": "C2H2* → CHC* + H*", "times": "1/6", "rev-vdW-DF2": [0.56, 1.34, 0.8, 3.1, 4.7], "r²SCAN+rVV10": [0.46, 1.27, 1.5, 3.6, 5.2], "optB88-vdW": [0.61, 1.44, -0.3, 2.2, 3.9], "RPBE": [0.61, 1.41, 0.0, 2.4, 4.1], "bonds_at_the_saddle": "C–H 1.48 Å", "log10_prefactor": 14.8}, {"step": "CHC* + CH* → CHCHC*", "times": "1/6", "rev-vdW-DF2": [0.0, 1.27, -0.5, 1.8, 3.4], "r²SCAN+rVV10": [0.08, 1.4, -1.9, 0.7, 2.5], "optB88-vdW": [-0.05, 1.25, -0.3, 2.0, 3.6], "RPBE": [-0.01, 1.27, -0.6, 1.8, 3.4], "bonds_at_the_saddle": "C–C 2.00 Å", "log10_prefactor": 13.0}, {"step": "CHCHC* + CH* → CHCHCHC*", "times": "1/6", "rev-vdW-DF2": [0.22, 1.1, 1.2, 3.3, 4.7], "r²SCAN+rVV10": [0.3, 1.22, 0.0, 2.2, 3.8], "optB88-vdW": [0.18, 1.11, 1.1, 3.2, 4.6], "RPBE": [0.19, 1.12, 1.1, 3.2, 4.6], "bonds_at_the_saddle": "C–C 1.95 Å", "log10_prefactor": 13.0}, {"step": "CHCHCHC* + C* → CCHCHCHC*", "times": "1/6", "rev-vdW-DF2": [-0.59, 1.07, 1.6, 3.6, 5.1], "r²SCAN+rVV10": [-0.45, 1.19, 0.3, 2.5, 4.1], "optB88-vdW": [-0.71, 0.96, 2.7, 4.6, 5.9], "RPBE": [-0.73, 0.98, 2.5, 4.4, 5.7], "bonds_at_the_saddle": "C–C 2.58 Å", "log10_prefactor": 13.0}]}]}, "competing_reactions": {"fastest_steps_of_each_reactant_and_ligand": {"Ir(hfac)(CO)2*": [{"step": "Ir(hfac)(CO)2* → Ir(hfac)(CO)* + CO*", "values": "as above"}, {"step": "Ir(hfac)(CO)2* → Ir(CO)2* + hfac*", "note": "Its top is the highest of several saddles.", "rev-vdW-DF2": [0.14, 0.85, 4.2, 5.8, 6.9], "r²SCAN+rVV10": [0.12, 0.81, 4.6, 6.1, 7.2], "optB88-vdW": [0.18, 0.87, 3.9, 5.6, 6.7], "RPBE": [-0.08, 0.88, 3.9, 5.5, 6.7], "bonds_at_the_saddle": "Ir–O 2.31 Å", "log10_prefactor": 13.3}, {"step": "Ir(hfac)(CO)2* → Ir(CF3C(O)CC(CF3)O)(CO)2* + H*", "rev-vdW-DF2": [-0.1, 1.06, 3.5, 5.3, 6.6], "r²SCAN+rVV10": [-0.16, 1.05, 3.7, 5.4, 6.7], "optB88-vdW": [0.01, 1.18, 2.2, 4.2, 5.6], "RPBE": [-0.15, 1.0, 4.1, 5.8, 7.0], "bonds_at_the_saddle": "C–H 1.47 Å", "log10_prefactor": 14.6}, {"step": "Ir(hfac)(CO)2* → Ir(hfac)(CO)2(g)", "rev-vdW-DF2": [2.85, 2.85, -10.7, -5.4, -1.8], "r²SCAN+rVV10": [3.62, 3.62, -18.9, -12.2, -7.5], "optB88-vdW": [2.84, 2.84, -10.7, -5.4, -1.7], "RPBE": [0.07, 0.07, 13.0, 13.1, 13.1], "log10_prefactor": 19.6}], "chd*": [{"step": "chd* → cyclo[CH2CHCHCHCHCH]* + H*", "values": "as above"}, {"step": "chd* → chd(g)", "rev-vdW-DF2": [2.53, 2.53, -7.9, -3.2, 0.0], "r²SCAN+rVV10": [2.96, 2.96, -12.5, -7.0, -3.3], "optB88-vdW": [2.38, 2.38, -6.3, -1.9, 1.1], "RPBE": [0.81, 0.81, 10.5, 11.9, 12.9], "log10_prefactor": 19.0}], "CO*": [{"step": "CO* → CO(g)", "values": "as above"}, {"step": "CO* → C* + O*", "rev-vdW-DF2": [1.25, 3.12, -20.5, -14.8, -10.8], "r²SCAN+rVV10": [1.18, 3.24, -21.8, -15.9, -11.8], "optB88-vdW": [1.36, 3.23, -21.7, -15.8, -11.7], "RPBE": [1.66, 3.49, -24.5, -18.1, -13.6], "bonds_at_the_saddle": "C–O 1.82 Å", "log10_prefactor": 12.6}], "hfac*": [{"step": "hfac* → CHC(CF3)O* + CF3CO*", "rev-vdW-DF2": [-0.39, 0.44, 8.8, 9.6, 10.2], "r²SCAN+rVV10": [-0.33, 0.55, 7.6, 8.6, 9.3], "optB88-vdW": [-0.39, 0.38, 9.4, 10.1, 10.6], "RPBE": [-1.02, 0.1, 12.4, 12.6, 12.7], "bonds_at_the_saddle": "C–C 2.14 Å", "log10_prefactor": 13.5}, {"step": "hfac* → CF3C(O)CC(CF3)O* + H*", "rev-vdW-DF2": [-0.09, 0.68, 7.6, 8.6, 9.4], "r²SCAN+rVV10": [-0.07, 0.7, 7.4, 8.5, 9.3], "optB88-vdW": [-0.1, 0.78, 6.6, 7.8, 8.6], "RPBE": [-0.44, 0.65, 7.9, 8.9, 9.6], "bonds_at_the_saddle": "C–H 1.54 Å", "log10_prefactor": 14.6}]}, "the_precursor_alone": {"about": "One dose and purge of the precursor on the clean face at 400 °C, in rev-vdW-DF2's simulation.", "gases_given_off_less_taken_up_per_nm2": {"CO(g)": 6.2, "Ir(hfac)(CO)2(g)": -3.1, "CF3CHO(g)": 2.1, "H2(g)": 0.48, "CO2(g)": 0.32, "HF(g)": 0.11, "O2(g)": 0.1}, "left_on_each_nm2": {"CF*": 4.5, "CF3C(O)CC(CF3)O*": 1.1, "O*": 0.77, "CC(CF3)O*": 0.41, "CF3CO*": 0.15}, "one_of_its_routes": "Ir(hfac)(CO)2(g) → Ir(s) + CF3C(O)CC(CF3)O* + 2 CO(g) + 1/2 H2(g)", "steps": [{"step": "Ir(hfac)(CO)2(g) → Ir(hfac)(CO)2*", "values": "as above"}, {"step": "Ir(hfac)(CO)2* → Ir(hfac)(CO)* + CO*", "values": "as above"}, {"step": "Ir(hfac)(CO)* → Ir(CO)* + hfac*", "note": "Its top is the highest of several saddles.", "rev-vdW-DF2": [0.27, 0.68, 5.7, 6.9, 7.8], "r²SCAN+rVV10": [0.24, 0.67, 5.9, 7.1, 7.9], "optB88-vdW": [0.35, 0.74, 5.1, 6.4, 7.4], "RPBE": [0.34, 0.74, 5.1, 6.4, 7.4], "bonds_at_the_saddle": "Ir–O 3.19 Å", "log10_prefactor": 13.0}, {"step": "hfac* → CF3C(O)CC(CF3)O* + H*", "values": "as above"}, {"step": "Ir(CO)* → Ir* + CO*", "rev-vdW-DF2": [0.11, 0.48, 7.4, 8.2, 8.8], "r²SCAN+rVV10": [0.08, 0.45, 7.6, 8.4, 9.0], "optB88-vdW": [0.12, 0.52, 6.9, 7.9, 8.5], "RPBE": [0.26, 0.73, 4.7, 6.0, 7.0], "bonds_at_the_saddle": "Ir–C 2.27 Å", "log10_prefactor": 12.4}, {"step": "CO* → CO(g)", "times": "2", "values": "as above"}, {"step": "2 H* → H2*", "times": "1/2", "rev-vdW-DF2": [0.96, 1.01, 4.0, 6.0, 7.3], "r²SCAN+rVV10": [1.18, 1.19, 2.2, 4.4, 6.0], "optB88-vdW": [0.88, 0.95, 4.7, 6.5, 7.8], "RPBE": [0.77, 0.93, 4.9, 6.7, 7.9], "bonds_at_the_saddle": "H–H 0.76 Å", "log10_prefactor": 14.9}, {"step": "H2* → H2(g)", "times": "1/2", "rev-vdW-DF2": [0.05, 0.05, 11.1, 11.0, 11.0], "r²SCAN+rVV10": [0.06, 0.06, 11.0, 10.9, 10.9], "optB88-vdW": [0.06, 0.06, 11.0, 10.9, 10.9], "RPBE": [-0.02, 0.0, 11.8, 11.6, 11.5], "log10_prefactor": 11.4}, {"step": "Ir* → Ir(s)", "values": "as above"}]}, "by_thermodynamics": {"about": "Each reactant's most favourable overall reaction by itself or with the film, whatever its rate, among the calculated solids and this network's gases, by rev-vdW-DF2's free energy at 300 °C.", "Ir(hfac)(CO)2": {"reaction": "Ir(hfac)(CO)2(g) → 5/6 IrF6(s) + 1/6 Ir(s) + 5 C(s) + 2 CO2(g) + HF(g)", "electronic energy, and free energy at 200, 300 and 400 °C with each gas at 1 bar, in eV": {"rev-vdW-DF2": [-0.59, -1.8, -2.03, -2.26], "r²SCAN+rVV10": [-0.62, -1.82, -2.05, -2.28], "optB88-vdW": [-0.9, -2.1, -2.33, -2.56], "RPBE": [0.02, -1.19, -1.42, -1.65]}, "agreement": "The functionals agree on the sign at 300 °C, where they differ by up to 0.91 eV, or 46% of its mean size."}, "chd": {"reaction": "chd(g) → 4 C(s) + 2 CH4(g)", "electronic energy, and free energy at 200, 300 and 400 °C with each gas at 1 bar, in eV": {"rev-vdW-DF2": [-2.61, -3.19, -3.29, -3.38], "r²SCAN+rVV10": [-2.76, -3.33, -3.44, -3.53], "optB88-vdW": [-2.65, -3.22, -3.32, -3.42], "RPBE": [-2.14, -2.71, -2.81, -2.91]}, "agreement": "The functionals agree on the sign at 300 °C, where they differ by up to 0.63 eV, or 20% of its mean size."}}, "decomposition_in_the_gas": {"method": "Single points in Gaussian bases in our DFT code, on PBE0-D3(BJ) structures, for the single steps that a search with the learned potential OrbMol-v2 found likeliest. Saddles have transition-state theory's rates, and bonds that break without one a ceiling, from rejoining at every collision. The rates are for 10 Pa of the vapour in 100 Pa of N2, and are forward ones alone, so less is lost where the products rejoin. Surfaces, chains and routes of several steps aren't counted, and can be far faster. Against 5 measured rates of silanes' and aluminium alkyls' eliminations at high pressure, the rates were off by a mean factor of 18.1 in ωB97M-V, 19.8 in PBE0-D3(BJ) and 86.0 in r²SCAN-D4. As free-energy barriers, in ωB97M-V, 8 differences between them of over 0.2 eV (0.68 on average) were 29% off, and 100% had the right sign. So ωB97M-V missed our pass mark (tenfold, with differences under 50% off and 85% right in sign). No transition metal's rate was checked, nor the slowing at low pressure. These rates aren't in the simulation.", "Ir(hfac)(CO)2": {"fastest_at_400_°C": "Ir(hfac)(CO)2 → Ir(hfac)(CO) + CO", "log10 of a ceiling on the calculated channels' forward rate per second at 200, 300 and 400 °C": {"ωB97M-V": [-11.9, -6.6, -2.9], "PBE0-D3(BJ)": [-14.6, -9.0, -4.9], "r²SCAN-D4": [-12.3, -7.7, -4.5], "ωB97M(2)": [-13.8, -8.2, -4.3], "CCSD(T)": [-13.0, -7.5, -3.6]}}, "chd": {"fastest_at_400_°C": "chd → cyclo[CH2CHCHCHCHCH] + H", "doubts": ["A molecule with a ring or a multiple bond often falls apart fastest by a shift of hydrogen, a retro-ene step or its ring's opening, which the total lacks."], "log10 of a ceiling on the calculated channels' forward rate per second at 200, 300 and 400 °C": {"ωB97M-V": [-17.9, -11.9, -7.6], "PBE0-D3(BJ)": [-15.8, -10.2, -6.2], "r²SCAN-D4": [-14.8, -9.3, -5.4], "ωB97M(2)": [-18.4, -12.3, -7.9], "CCSD(T)": [-18.5, -12.3, -8.0]}}}}, "simulated_growth": {"about": "Simulated every 25 °C. Growth is the metal's atoms a nm² in the last cycle, and counts from 0.15. It's unlimited, as in chemical vapour deposition, if it's over 30 or if a dose of the precursor by itself still deposits over a quarter as much after 200 to 1,900 s of it, on the shared steps, which lack any traps or routes that this cycle's add. That deposit may then still be changing, by tenfold or more. What one reactant deposits otherwise is named at about that share, and etching is a net loss of the metal. Such rates assume an endless supply of gas. Self-limited growth needn't be saturated, since the cycle may clear the residues that stop a reactant by itself. A window is where growth is self-limited, the metal's share of the deposit is within 9 at.% of the film's, the precursor doesn't go on depositing with its residues, and no foreign solid is named. One is named only if it's favoured at the end of every dose (in unlimited growth, of the precursor's), among the elements and the incomplete set of compounds, nearly all binary, that were calculated. The face also has to hold over one atom a nm² of each of its foreign elements, even if only in whole ligands, so a solid may be favoured within a window too. Of several, the one that gains most for each of its atoms is named, though another may be more stable. All four functionals put every checked deposition from a halide, a carbonyl or RuO4 too far uphill, by about half of its enthalpy's mean size, so a lack of growth, or etching, may be false even where they agree.", "doubt": "The precursor's carbon has no sink in the model's main runs, so any that stays shuts the face, and limits the growth by assumption. A lack of deposition by the precursor alone, or a window's upper end, is therefore no sign that it's stable. In the other limit, if its carbon can also become graphite with no barrier, which may be too easy, the precursor alone still stops up to 650 °C in rev-vdW-DF2. Other residues, or fragments that don't reach bare C, can still shut the face, so that is no sign of stability either. Whether rev-vdW-DF2 has a window rests on which adsorbates are assumed to crowd each other.", "rev-vdW-DF2": {"outcomes": {"50 to 75 °C": "no growth of Ir", "100 to 200 °C": "no growth of Ir, with solid C favoured", "225 °C": "no growth of Ir", "250 to 650 °C": "no growth of Ir, with solid C favoured"}, "°C": [100, 150, 200, 250, 300, 350, 400], "Ir in a cycle": [0.053, 0, 0.0056, 0, 0, 0, 0], "Ir from the precursor alone, with no sink for its carbon": [0, 0.011, 0, 0, 0, 0, 0], "Ir from the precursor alone, if its residues can form solids, and its carbon graphite, with no barrier": [0, 0.013, 0, 0, 0, 0, 0], "C left in broken ligands by its first dose": [6.0, 6.3, 6.9, 11, 12, 12, 11], "at_400_°C_where_the_cycles_give_no_growth": {"left_on_each_nm2": {"CCHCHCHC*": 2.4, "CCHCHC*": 1.6, "CF*": 0.16, "CCHCHCHCC*": 0.059}, "most_limiting_step": "The face is still slowly filling with C, of which the doses remove less than they bring."}}, "r²SCAN+rVV10": {"outcomes": {"50 to 125 °C": "no growth of Ir", "150 °C": "self-limited growth, with solid C favoured", "175 °C": "no growth of Ir, with solid C favoured", "200 to 275 °C": "no growth of Ir", "300 to 650 °C": "no growth of Ir, with solid C favoured"}, "°C": [100, 150, 200, 250, 300, 350, 400], "Ir in a cycle": [0.0098, 0.17, 0, 0.0089, 0, 0, 0], "Ir from the precursor alone, with no sink for its carbon": [0, 0, 0, 0, 0, 0, 0], "Ir from the precursor alone, if its residues can form solids, and its carbon graphite, with no barrier": [0, 0, 0.0057, 0, 0, 0, 0], "still_changing_in_the_last_cycle": "175 °C", "earlier_cycles_that_did_grow_where_the_last_doesn't,_if_ten_or_more": {"175 °C": 33, "200 °C": 11}, "C left in broken ligands by its first dose": [6.8, 6.3, 6.6, 8.8, 12, 12, 12], "at_125_°C_where_the_cycles_give_no_growth": {"left_on_each_nm2": {"CO*": 8.9, "H*": 1.7}, "most_limiting_step": "CO* → CO(g), in the dose and purge of chd. Its barrier on the bare face is 2.43 eV. Made ten times faster both ways, it raises the growth a few cycles later from 0.043 to 0.27, the most of 23 tried that pile up no residue. Over the last 20 of 200 more cycles the mean growth is 0.27 with that haste, and 0.043 without."}}, "optB88-vdW": {"outcomes": {"50 to 100 °C": "no growth of Ir, with solid C favoured", "125 to 175 °C": "self-limited growth, with solid C favoured", "200 to 600 °C": "no growth of Ir, with solid C favoured", "625 to 650 °C": "self-limited growth, with solid C favoured"}, "°C": [100, 150, 200, 250, 300, 350, 400], "Ir in a cycle": [0.043, 0.32, 0.012, 0, 0, 0, 0], "Ir from the precursor alone, with no sink for its carbon": [0, 0.016, 0, 0, 0, 0, 0], "Ir from the precursor alone, if its residues can form solids, and its carbon graphite, with no barrier": [0, 0.018, 0, 0, 0, 0, 0], "still_changing_in_the_last_cycle": "175 °C", "C left in broken ligands by its first dose": [6.4, 6.5, 7.6, 12, 13, 13, 12], "at_100_°C_where_the_cycles_give_no_growth": {"left_on_each_nm2": {"CO*": 7.6}, "most_limiting_step": "CO* → CO(g), in the dose and purge of chd. Its barrier on the bare face is 2.13 eV. Made ten times faster both ways, it raises the growth a few cycles later from 0.043 to 0.25, the most of 20 tried that pile up no residue. Over the last 20 of 200 more cycles the mean growth is 0.26 with that haste, and 0.043 without."}}, "RPBE": {"outcomes": {"50 to 525 °C": "no growth of Ir", "550 to 650 °C": "no growth of Ir, with solid C favoured"}, "°C": [100, 150, 200, 250, 300, 350, 400], "Ir in a cycle": [0, 0, 0, 0, 0, 0, 0], "Ir from the precursor alone, with no sink for its carbon": [0, 0, 0, 0, 0, 0, 0], "Ir from the precursor alone, if its residues can form solids, and its carbon graphite, with no barrier": [0, 0, 0, 0, 0, 0, 0], "C left in broken ligands by its first dose": [0, 0, 0, 0, 0, 0, 0], "at_400_°C_where_the_cycles_give_no_growth": {"left_on_each_nm2": {"C*": 0.54}, "most_limiting_step": "The face is still slowly filling with C, of which the doses remove less than they bring."}}, "rev-vdW-DF2, if every adsorbate crowds every other": {"50 °C": "no growth of Ir", "75 to 100 °C": "no growth of Ir, with solid C favoured", "125 °C": "self-limited growth, with solid C favoured", "150 to 225 °C": "no growth of Ir, with solid C favoured", "250 °C": "self-limited growth", "275 to 300 °C": "no growth of Ir", "325 to 650 °C": "no growth of Ir, with solid C favoured"}}, "one_simulated_cycle": {"about": "Cycle 100 of rev-vdW-DF2's simulation at 400 °C, on each nm². Only the largest amounts are given.", "doses": [{"dose": "Ir(hfac)(CO)2", "gases_given_off_less_taken_up": {}, "left_after_its_purge": {"CCHCHCHC*": 2.4, "CCHCHC*": 1.6, "CF*": 0.17, "CCHCHCHCC*": 0.069}}, {"dose": "chd", "gases_given_off_less_taken_up": {"chd(g)": -45000, "C6H6(g)": 45000, "H2(g)": 45000, "HF(g)": 0.0094}, "left_after_its_purge": {"CCHCHCHC*": 2.4, "CCHCHC*": 1.6, "CF*": 0.16, "CCHCHCHCC*": 0.059}}], "atoms_still_piling_up_in_each_cycle": {"H": 0.0066, "C": 0.0053}}, "simulated_window_up_to_400_°C": {"rev-vdW-DF2": "none", "r²SCAN+rVV10": "none", "optB88-vdW": "none", "RPBE": "none", "agreement": "No functional has one.", "rev-vdW-DF2, if every adsorbate crowds every other": "250 °C", "self-limited growth, without the window's other conditions": {"rev-vdW-DF2": "none", "r²SCAN+rVV10": "150 °C", "optB88-vdW": "125 to 175 °C", "RPBE": "none"}}}